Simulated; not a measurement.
{"formula": "C6H8N2O4S", "space_group": "P2_1/m", "property": "orbital make-up of the electronic states", "method": {"name": "r²SCAN+rVV10, with Löwdin's projections of the states", "program": "our DFT code", "known_error": "In our tests on 61 crystals, our DFT code and VASP agreed within 0.05 eV on a centre and 1 point on a share nine times in ten, but another choice of orbitals often changes a share by 10 to 60% of itself, and typically moves a centre by 0.1 eV, or by 0.3 for an early metal's d and 0.7 for a metal's p."}, "notes": ["Our DFT code projects the states on free atoms' orbitals, made orthogonal by Löwdin's method, and our own script averages over energy, so counts and shares are approximate.", "A shell's centre is the mean energy of the middle 80% of its filled states, over all its element's atoms, and its marks are the means around their 10% and 90% points. Its count includes its share of the bonds, so a formally empty shell has one too.", "Energies are from the valence-band top, and states are counted down to −12 eV. A shell may have gaps between its marks, so its centre is a mean and needn't be a level. Weight in a distant band can pull a mark far out, and the centre too.", "The shares of the highest filled and the lowest empty state are means over any states that are degenerate with them. Those within 0.3 eV can differ, since a flatter band nearby can outweigh that state.", "The rest of the states lies in shells that aren't named, such as most elements' outer s, or in no orbital, as between the atoms.", "The remaining notes are on the crystal's structure and ground state.", "In a crystal of molecules, the gap in r²SCAN+rVV10 was typically 35 to 45% narrower than by G₀W₀ in our tests."], "caution": "Some of these results are doubtful; see the notes after them.", "values": {"filled_shells": {"C 2p": {"electrons_per_atom": 2.4, "centre_eV": -5.82, "lower_mark_eV": -9.6, "upper_mark_eV": -1.9}, "H 1s": {"electrons_per_atom": 0.5, "centre_eV": -7.19, "lower_mark_eV": -10.4, "upper_mark_eV": -4.0}, "O 2p": {"electrons_per_atom": 4.7, "centre_eV": -3.91, "lower_mark_eV": -8.4, "upper_mark_eV": -1.3}, "N 2p": {"electrons_per_atom": 3.8, "centre_eV": -6.27, "lower_mark_eV": -10.5, "upper_mark_eV": -1.1}, "S 3p": {"electrons_per_atom": 3.8, "centre_eV": -3.84, "lower_mark_eV": -8.1, "upper_mark_eV": -1.2}}, "shares_within_0.3_eV_of_the_valence_band_top_percent": {"C 2p": 43, "N 2p": 38, "S 3p": 17, "O 2p": 1, "the rest": 1}, "shares_within_0.3_eV_of_the_conduction_band_bottom_percent": {"C 2p": 51, "N 2p": 19, "S 3p": 15, "H 1s": 1, "O 2p": 1, "the rest": 11}, "shares_of_the_highest_filled_state_percent": {"C 2p": 53, "N 2p": 31, "S 3p": 14, "the rest": 1}, "shares_of_the_lowest_empty_state_percent": {"C 2p": 51, "N 2p": 17, "S 3p": 15, "H 1s": 2, "O 2p": 1, "the rest": 14}}, "structure": {"cell": {"a": 6.328, "b": 6.234, "c": 10.496, "beta": 90.33}, "sites": [["C", "2e", 0.0088, 0.25, 0.0146], ["C", "2e", 0.4039, 0.25, 0.636], ["C", "2e", 0.4822, 0.25, 0.4996], ["C", "2e", 0.5682, 0.25, 0.7428], ["C", "2e", 0.7792, 0.25, 0.182], ["C", "2e", 0.9628, 0.25, 0.2473], ["H", "2e", 0.2305, 0.25, 0.8757], ["H", "2e", 0.622, 0.25, 0.2219], ["H", "2e", 0.6846, 0.25, 0.9838], ["H", "2e", 0.7541, 0.25, 0.5733], ["H", "2e", 0.9588, 0.25, 0.8237], ["H", "2e", 0.99, 0.25, 0.3484], ["H", "4f", 0.3013, 0.1099, 0.6473], ["O", "2e", 0.3603, 0.25, 0.4093], ["O", "2e", 0.5028, 0.25, 0.8556], ["O", "2e", 0.6885, 0.25, 0.483], ["O", "2e", 0.7615, 0.25, 0.7127], ["N", "2e", 0.0712, 0.25, 0.8954], ["N", "2e", 0.8057, 0.25, 0.0513], ["S", "2e", 0.1766, 0.25, 0.1449]], "relaxed_in": "r²SCAN+rVV10", "starting_structure": "a measured one from the Crystallography Open Database"}, "ground_state": {"method": "r²SCAN+rVV10", "program": "our DFT code", "energy_above_hull_meV_per_atom": 169, "magnetic_order": "none"}, "notes_on_the_results": {"notes": ["What a shell has below the lowest energy that is counted, as in the 2s bands of N, O and F, is left out, so its count can be short. That limit may run through a band here, so the marks and centres of H 1s and N 2p may depend on it.", "The remaining notes are on the crystal's structure and ground state.", "Its volume ends 8% smaller than in the measured structure from which it began. The calculation leaves out thermal and zero-point expansion.", "The crystal's relaxation began in space group P2_1 with 42 atoms in the primitive cell, and ended within 0.03 Å of the higher symmetry of space group P2_1/m."]}, "run_times": {"this_property": ["Our DFT code, r²SCAN+rVV10 single point with density of states (42 atoms, 48 k-points, 486-point k-mesh for the density of states): 2.1 min on 16 vCPUs (AMD EPYC)."]}}